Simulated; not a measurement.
{"material": "amorphous Al₃₇Si₃₄La₂₉ oxide", "family": "silicate glasses and oxynitrides", "design": {"base": "Si", "second": "La", "second_percent": 29, "third": "Al", "third_percent": 37, "fourth": null, "fourth_percent": 0, "nitrogen": 0}, "nominal_atomic_percent": {"Al": 13.86, "La": 10.86, "O": 62.55, "Si": 12.73}, "method": "One cell of this glass, which learned potentials quenched from the melt and DFT then relaxed. One cell's values scatter about the glass's. Springs kept the hot anions from pairing. So fast a quench leaves more disorder than a real glass has, and the composition may really crystallise or unmix. VASP then calculated the cells in r²SCAN+rVV10 at one k-point, without spin. A cell counts as relaxed if no force is over 0.15 eV/Å. A learned potential proposes how the ions follow a strain or a field, and directions in which it slides are pinned. That can leave one cell's modulus a fifth too high. The moduli are Voigt's averages, an upper bound. Neighbours are counted within 1.32 times the cation's usual distance to its three nearest anions, and their means are over the cations. The mean bond length averages each kind of bond's median. The formation energy is from the elements' crystals and molecules, whose runs had their own cutoff and k-meshes, with no correction. ε∞ and the Born charges are plain r²SCAN's. The spectrum is VASP's r²SCAN+U, with a U of 3 eV on La's 4f shell, in Dudarev's form. It is of independent electrons on a 2×2×2 mesh, with the empty bands raised by HSE06's shift from r²SCAN+U's levels. Tauc's line is fitted where α is 30,000 to 200,000 per cm, and no gap is given where it ends well below the cells' lowest transitions. The index is at 633 nm, from ε∞ in a finite field, with that spectrum's dispersion.", "check_against_measurements": {"summary": "Against measurements on dense films and bulk glasses of oxides and oxynitrides, this method's mean error, and its root-mean-square error in a change, were: density 1% low and 5% (45 cases); Young's modulus 18% low and 21% (29 cases); index 1% high and 3% (34 cases); dielectric constant κ 3% low and 37% (76 cases); Tauc gap 13% low and 23% (31 cases, and 1 with no value). Over amorphous materials of all sorts, they were 1% high and 2% for 50 bond lengths, and 1% high and 13% for 53 coordination numbers. No formation energy or thermal conductivity was compared. Those cases had no U on La, so the Tauc gap and the index with it haven't been compared with measurements.", "properties": {"density": {"bar": "met", "least_change_taken_as_resolved": "12%"}, "Young's modulus": {"bar": "missed, with an error in a change of 21% (23% among films), against a bar of 11% and 64% for predicting no change", "least_change_taken_as_resolved": "26%"}, "refractive index": {"bar": "missed, with an error in a change of 4.1% among films, against a bar of 3.5% and 19% for predicting no change", "least_change_taken_as_resolved": "7%"}, "dielectric constant κ": {"bar": "missed, with an error in a change of 37% (45% among films), against a bar of 15% and 90% for predicting no change", "least_change_taken_as_resolved": "57%"}, "Tauc gap": {"bar": "missed, with an error in a change of 23%, against a bar of 9% and 39% for predicting no change", "least_change_taken_as_resolved": "26%"}, "mean bond length": {"bar": "missed, with an error in a change of 2.7% among films, against a bar of 2% and 22% for predicting no change", "least_change_taken_as_resolved": "4%"}, "mean coordination number": {"bar": "missed, with an error in a change of 13% (15% among films), against a bar of 10% and 69% for predicting no change", "least_change_taken_as_resolved": "17%"}}}, "atoms_in_the_cell": {"Al": 13, "La": 11, "O": 62, "Si": 13}, "density_g_per_cm3": 4.005, "youngs_modulus_gpa": 86.932, "mean_coordination": 5.0, "mean_bond_length_angstrom": 2.037, "formation_energy_ev_per_atom": -3.318, "static_dielectric_constant": 10.725, "refractive_index": 1.74, "tauc_gap_ev": 6.009, "bulk_modulus_gpa": 72.949, "shear_modulus_gpa": 33.4, "electronic_dielectric_constant": 2.972, "hse06_gap_between_levels_at_gamma_ev": 5.588, "failures": [], "structure_from_the_learned_potential": {"cubic_cell_side_angstrom": 11.019, "positions_angstrom": {"Al": [[2.325, 8.349, 0.134], [9.342, 0.122, 5.095], [2.747, 4.553, 8.778], [3.413, 10.829, 0.453], [1.158, 4.595, 5.93], [10.773, 3.768, 3.135], [4.34, 2.18, 9.866], [7.065, 9.421, 4.223], [2.1, 8.682, 3.188], [10.071, 8.936, 3.036], [0.935, 9.157, 8.257], [7.437, 9.56, 7.19], [9.396, 7.378, 0.327]], "La": [[2.818, 2.645, 2.074], [6.196, 8.284, 10.8], [8.072, 4.019, 7.709], [7.348, 0.852, 10.029], [4.26, 9.835, 8.352], [10.966, 10.608, 0.367], [9.965, 6.799, 5.491], [3.093, 7.159, 5.709], [4.158, 0.165, 4.686], [5.8, 4.612, 0.675], [0.809, 2.37, 9.185]], "O": [[7.819, 3.425, 10.777], [5.093, 7.549, 8.845], [2.404, 8.854, 7.384], [10.584, 8.207, 7.81], [10.761, 10.67, 2.755], [3.839, 9.188, 10.765], [9.775, 8.794, 1.27], [8.642, 1.342, 4.089], [4.383, 0.458, 10.061], [7.89, 5.223, 5.531], [9.222, 10.57, 9.441], [2.668, 4.438, 5.047], [6.964, 2.277, 6.577], [2.383, 6.706, 0.642], [2.076, 9.422, 1.552], [8.852, 9.596, 4.319], [4.283, 5.086, 9.853], [9.616, 1.863, 8.248], [9.161, 7.17, 3.261], [3.028, 2.786, 8.96], [3.621, 5.698, 7.627], [1.59, 4.571, 10.213], [6.929, 3.297, 3.919], [6.274, 10.794, 3.477], [5.216, 4.993, 4.883], [11.017, 0.545, 5.169], [9.053, 3.305, 2.263], [4.958, 6.861, 1.149], [7.836, 6.804, 1.012], [6.368, 9.541, 5.806], [3.013, 7.118, 3.122], [0.487, 8.299, 3.819], [6.635, 10.008, 8.683], [1.174, 8.97, 9.998], [3.78, 4.79, 2.014], [4.422, 0.378, 1.851], [2.187, 0.59, 3.557], [0.398, 10.926, 8.136], [0.409, 2.185, 3.003], [4.727, 0.689, 6.966], [1.297, 4.007, 7.58], [9.48, 5.879, 7.872], [8.693, 7.717, 9.781], [4.194, 2.562, 4.027], [10.807, 4.394, 4.755], [9.373, 1.407, 0.384], [6.947, 1.687, 1.933], [6.751, 8.194, 3.055], [8.178, 7.996, 7.184], [5.767, 2.379, 8.807], [1.997, 0.937, 0.271], [6.646, 10.421, 0.764], [10.684, 6.293, 0.185], [10.444, 3.703, 10.934], [6.967, 5.584, 3.037], [4.601, 2.754, 0.453], [6.381, 5.33, 8.328], [1.066, 6.347, 6.042], [0.765, 4.538, 1.893], [4.465, 3.205, 6.584], [8.877, 10.749, 6.811], [3.141, 9.214, 4.519]], "Si": [[6.045, 0.283, 1.967], [9.236, 7.424, 8.287], [4.126, 3.76, 5.105], [4.932, 5.951, 8.612], [0.599, 0.707, 3.677], [9.14, 2.978, 0.543], [9.808, 0.248, 8.115], [3.511, 6.364, 1.776], [0.507, 4.966, 0.327], [7.688, 6.974, 2.634], [6.784, 4.81, 4.47], [7.889, 2.319, 3.125], [5.505, 2.1, 7.186]]}}, "structure_relaxed_by_dft": {"cubic_cell_side_angstrom": 11.029, "positions_angstrom": {"Al": [[2.331, 8.349, 0.127], [9.347, 0.12, 5.104], [2.747, 4.561, 8.791], [3.407, 10.83, 0.465], [1.163, 4.605, 5.936], [10.788, 3.78, 3.145], [4.334, 2.177, 9.883], [7.068, 9.429, 4.225], [2.095, 8.68, 3.181], [10.075, 8.949, 3.032], [0.943, 9.179, 8.248], [7.438, 9.567, 7.196], [9.401, 7.392, 0.32]], "La": [[2.816, 2.631, 2.082], [6.198, 8.302, 10.826], [8.081, 4.032, 7.711], [7.361, 0.865, 10.043], [4.258, 9.845, 8.381], [10.981, 10.62, 0.366], [9.985, 6.819, 5.481], [3.112, 7.16, 5.693], [4.163, 0.15, 4.692], [5.814, 4.595, 0.676], [0.795, 2.4, 9.177]], "O": [[7.829, 3.422, 10.79], [5.09, 7.563, 8.865], [2.421, 8.891, 7.37], [10.603, 8.222, 7.814], [10.775, 10.678, 2.758], [3.857, 9.189, 10.797], [9.776, 8.811, 1.269], [8.658, 1.337, 4.086], [4.364, 0.454, 10.079], [7.899, 5.242, 5.527], [9.222, 10.585, 9.452], [2.68, 4.442, 5.065], [6.985, 2.265, 6.602], [2.383, 6.705, 0.639], [2.077, 9.423, 1.545], [8.859, 9.605, 4.317], [4.275, 5.087, 9.871], [9.606, 1.872, 8.256], [9.162, 7.186, 3.257], [3.022, 2.793, 8.984], [3.627, 5.71, 7.639], [1.588, 4.587, 10.221], [6.946, 3.29, 3.932], [6.279, 10.798, 3.474], [5.227, 4.993, 4.888], [11.024, 0.545, 5.178], [9.064, 3.304, 2.258], [4.97, 6.846, 1.148], [7.84, 6.818, 1.006], [6.368, 9.541, 5.81], [3.01, 7.114, 3.115], [0.483, 8.307, 3.813], [6.641, 10.029, 8.689], [1.205, 8.998, 9.988], [3.778, 4.778, 2.018], [4.416, 0.38, 1.863], [2.19, 0.588, 3.562], [0.387, 10.943, 8.15], [0.409, 2.196, 3.019], [4.725, 0.686, 6.97], [1.305, 4.024, 7.589], [9.501, 5.886, 7.874], [8.705, 7.726, 9.783], [4.202, 2.552, 4.045], [10.818, 4.397, 4.773], [9.414, 1.417, 0.37], [6.956, 1.69, 1.932], [6.743, 8.193, 3.067], [8.192, 8.005, 7.182], [5.764, 2.365, 8.825], [1.989, 0.933, 0.284], [6.642, 10.438, 0.762], [10.702, 6.32, 0.185], [10.453, 3.734, 10.948], [6.978, 5.576, 3.025], [4.62, 2.741, 0.459], [6.388, 5.338, 8.373], [1.082, 6.358, 6.041], [0.763, 4.55, 1.899], [4.482, 3.208, 6.603], [8.88, 10.752, 6.819], [3.148, 9.21, 4.506]], "Si": [[6.041, 0.293, 1.97], [9.252, 7.434, 8.289], [4.136, 3.758, 5.119], [4.934, 5.959, 8.637], [0.598, 0.711, 3.682], [9.161, 2.986, 0.544], [9.806, 0.253, 8.122], [3.517, 6.354, 1.772], [0.516, 4.99, 0.333], [7.685, 6.978, 2.631], [6.797, 4.81, 4.465], [7.904, 2.317, 3.126], [5.515, 2.092, 7.2]]}}, "run_times": ["melt and quench on the learned potential PET-MAD-S 1.6, 6 runs (99 to 104 atoms): 3,719 to 8,610 s each on 4 vCPUs (AMD EPYC, Intel Xeon).", "r²SCAN+rVV10 relaxation in VASP, 6 runs (99 to 104 atoms): 288 to 589 s each on 16 vCPUs (AMD EPYC, Intel Xeon).", "r²SCAN response to a field in VASP, 4 runs (99 to 104 atoms): 945 to 2,711 s each on 16 vCPUs (AMD EPYC, Intel Xeon).", "r²SCAN+rVV10 force constants in VASP, 4 runs (99 to 104 atoms): 636 to 949 s each on 16 vCPUs (AMD EPYC).", "r²SCAN+rVV10 elastic constants in VASP, 6 runs (99 to 104 atoms): 687 to 1,370 s each on 16 vCPUs (AMD EPYC, Intel Xeon).", "HSE06 levels in VASP, 4 runs (99 to 104 atoms): 155 to 326 s each on 16 vCPUs (AMD EPYC, Intel Xeon).", "r²SCAN+U levels in VASP, 4 runs (99 to 104 atoms): 186 to 296 s each on 4 vCPUs (AMD EPYC, Intel Xeon).", "r²SCAN+U optical spectrum in VASP, 4 runs (99 to 104 atoms): 536 to 1,714 s each on 16 vCPUs (AMD EPYC, Intel Xeon)."]}